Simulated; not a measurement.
{"formula": "ScTaO4", "space_group": "Pnc2", "property": "spin–orbit splittings at the band edges", "method": {"name": "r²SCAN with spin–orbit coupling", "program": "dft", "known_error": "In our tests on 11 semiconductors with no atom heavier than tellurium, r²SCAN's split-off energies were typically 5% under the measured ones (in Carrier and Wei, arXiv:cond-mat/0403409), while its gaps are usually too narrow, and its spin splittings have had only one test against measurement (Sakano et al., arXiv:1205.3005)."}, "notes": ["The bands, and so the gap, were made self-consistent with spin–orbit coupling, with no atom moved.", "Coordinates of k are in the reciprocal axes of the conventional cell.", "The remaining notes are on the crystal's structure and ground state.", "In a wide-gap oxide of Ti, V, Nb, Ta, Mo or W, the gap in r²SCAN is typically 0 to 15% below the measured edge of absorption, by our tests."], "values": {"r²SCAN_gap_without_the_coupling_eV": 4.15, "r²SCAN_gap_with_the_coupling_eV": 4.12, "valence_top_at": "Γ", "conduction_bottom_at": "near k = (0, 0.04, 0)", "valence_spin_splitting_meV": 0, "valence_spin_splitting_coefficient_α_eV_Å": "under 0.05", "conduction_spin_splitting_meV": 22, "conduction_spin_splitting_coefficient_α_eV_Å": 0.2}, "structure": {"cell": {"a": 5.141, "b": 4.781, "c": 5.686}, "sites": [["Sc", "2a", 0, 0, 0], ["Ta", "2b", 0.5, 0, 0.354], ["O", "4c", 0.1862, 0.212, 0.2857], ["O", "4c", 0.342, 0.738, 0.5638]], "relaxed_in": "r²SCAN", "starting_structure": "a calculated one from the Alexandria database"}, "ground_state": {"method": "r²SCAN", "program": "dft", "energy_above_hull_meV_per_atom": 17, "magnetic_order": "none"}, "notes_on_the_results": {"notes": ["Without the coupling, neither edge is a threefold level that lies clear of the other bands, so no split-off energy is given.", "Spins at the valence edge: the band's two branches lie within 1 meV of each other. Near Γ they have no splitting that is linear in k, or one with a coefficient under 0.05 eV Å.", "Spins at the conduction edge: the band's two branches lie 22 meV apart. The edge lies 0.055 Å⁻¹ from Γ, where time reversal makes them meet, and 6.3 meV lower than the band there. Near Γ they part by 2αk, with a linear coefficient α of 0.20 eV Å along [0 1 0], 0.12 along [1 0 0], and next to nothing at right angles to both. The spins circle round the point at right angles to k, in Rashba's pattern. Their component along any one axis makes up at most 74% of their squared length, with each direction of k weighted by its splitting squared. By the same measure, Rashba's pattern makes up 94%.", "The remaining notes are on the crystal's structure and ground state.", "The crystal lies 17 meV per atom above another structure of this formula, one from the Materials Project in space group P2/c."]}, "run_times": {"this_property": ["r²SCAN+SOC single point with band energies (12 atoms, 72 k-points, with a search for the band edges over many further k-points): 20 s on 16 vCPUs (AMD EPYC)."]}}